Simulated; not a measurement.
{"material": "amorphous Er₀.₇Si₀.₃O₁.₆₅ on monolayer WS₂", "family": "amorphous insulators on monolayer channels", "design": {"channel": "WS2", "host": "Er", "guest": "Si", "share": 0.3, "nitrogen": 0}, "what": "one cell of amorphous Er₀.₇Si₀.₃O₁.₆₅", "formula": "Er28O66Si12", "method": "Quenched from the melt with the learned potential PET-MAD, which also gave the vibrations, and relaxed with its cell in r²SCAN (our DFT code). The gap with vibrations is from one snapshot, so its difference from the gap at rest is noisy. A gap is at Γ. It passes over one filled level for every 20 anions, and up to as many empty ones that are spread over fewer than ten atoms. The optical permittivity is from r²SCAN in VASP.", "check_against_measurements": {"summary": "This method failed its check, against 20 barriers for holes by photoemission on MoS₂ and WS₂ of one or more layers. A change of insulator was 1.31 eV off (root mean square), where 0.5 was allowed and predicting no change gives 1.28. The values were 1.0 eV off, and the worst, one each of TiO₂ and ZnO, 2.5 eV. Three changes of channel on silica were 0.95 eV off, against 0.57. Six conduction edges by internal photoemission were from 0.4 eV too low to 1.4 eV too high. These figures are from before hydrogen was tethered to the anions in the melt. The channel's gap, which the barrier for electrons subtracts, is unchecked, as are the density, the permittivity and the bonds.", "properties": {}}, "known_limit": "Where our DFT code holds a lanthanide's 4f shell in the core, it uses pslibrary's PAW files with an added f projector. That projector was set by agreement with VASP, so a repeat in VASP isn't wholly independent.", "caveats": ["The learned potential treated Er as Y. DFT has Er with its 4f shell in the core, so the edges leave out any 4f levels.", "By our own rule, a cell is partly crystallised if its cations' strongest Bragg peak is over half a perfect crystal's. Glassy ones have 0.15 to 0.4 of it, and some lie between.", "The hybrid's gaps of these glasses can miss those of real films by about 2 eV either way. Silica's is 9.9 eV against a measured 8.9 (Afanas'ev and Stesmans, 2000)."], "quench_ps": 14.1, "partly_crystallised": false, "density_g_cm3": 6.809, "optical_permittivity_zz": 3.255, "gap_ev": {"r2scan": 4.161, "hse06": 5.199, "dielectric_dependent_pbe0": 6.464, "dielectric_dependent_pbe0_with_vibrations": 6.406}, "cations": {"Er": {"anions_around": 6.393, "median_bond_angstrom": 2.284}, "Si": {"anions_around": 4.0, "median_bond_angstrom": 1.624}}, "largest_force_left_ev_angstrom": 0.031, "structure_from_learned_potential": {"lattice_angstrom": [[11.53, 0.0, 0.0], [0.0, 11.53, 0.0], [0.0, 0.0, 11.53]], "sites_fractional": [["O", 0.8807, 0.8239, 0.8992], ["O", 0.8904, 0.7057, 0.485], ["O", 0.7498, 0.8685, 0.1289], ["O", 0.0787, 0.9159, 0.8574], ["O", 0.4499, 0.4774, 0.8746], ["O", 0.6061, 0.2522, 0.7938], ["Si", 0.777, 0.6895, 0.4062], ["Si", 0.8371, 0.6862, 0.9119], ["Er", 0.151, 0.5593, 0.1432], ["O", 0.6991, 0.1218, 0.3307], ["Er", 0.4718, 0.9143, 0.7517], ["O", 0.3699, 0.0542, 0.8262], ["O", 0.0241, 0.1849, 0.2198], ["Si", 0.0143, 0.4898, 0.8646], ["Si", 0.4599, 0.2855, 0.4561], ["O", 0.6176, 0.4674, 0.6765], ["Er", 0.2447, 0.7986, 0.9056], ["Si", 0.4482, 0.8826, 0.2324], ["O", 0.2286, 0.6535, 0.7924], ["O", 0.3312, 0.6426, 0.4203], ["Er", 0.8037, 0.9983, 0.9848], ["Er", 0.5784, 0.8155, 0.0115], ["Er", 0.986, 0.8824, 0.4767], ["O", 0.7385, 0.8273, 0.3659], ["O", 0.075, 0.473, 0.7396], ["O", 0.3567, 0.5009, 0.1567], ["Er", 0.6745, 0.9905, 0.4595], ["O", 0.4327, 0.8036, 0.9095], ["O", 0.6749, 0.6134, 0.4607], ["O", 0.9432, 0.8621, 0.2672], ["Er", 0.9613, 0.1486, 0.6202], ["O", 0.2136, 0.2815, 0.0877], ["O", 0.9224, 0.3926, 0.9011], ["O", 0.5824, 0.2866, 0.5192], ["Si", 0.0836, 0.1507, 0.3409], ["O", 0.4386, 0.1888, 0.3521], ["Er", 0.5075, 0.4273, 0.0404], ["O", 0.1735, 0.8215, 0.5209], ["O", 0.492, 0.7401, 0.6516], ["Er", 0.5554, 0.1181, 0.2079], ["O", 0.1171, 0.2568, 0.6271], ["O", 0.8127, 0.6682, 0.2672], ["O", 0.3188, 0.2847, 0.8231], ["Si", 0.816, 0.8135, 0.2374], ["Er", 0.0305, 0.2991, 0.0547], ["Er", 0.7579, 0.3776, 0.7938], ["Er", 0.2503, 0.1508, 0.7084], ["O", 0.8836, 0.0115, 0.7783], ["O", 0.8201, 0.6413, 0.0398], ["O", 0.4967, 0.7546, 0.2068], ["Si", 0.1978, 0.6048, 0.3915], ["O", 0.1352, 0.5809, 0.5182], ["Er", 0.4739, 0.3531, 0.7144], ["Er", 0.2659, 0.476, 0.8324], ["O", 0.6873, 0.1364, 0.0774], ["O", 0.6415, 0.9507, 0.8847], ["O", 0.8554, 0.0048, 0.523], ["O", 0.6865, 0.3707, 0.9886], ["O", 0.3101, 0.8986, 0.2577], ["O", 0.206, 0.9793, 0.0322], ["O", 0.3244, 0.4796, 0.6464], ["O", 0.2086, 0.2132, 0.3654], ["Er", 0.131, 0.8632, 0.1924], ["Er", 0.8482, 0.2279, 0.2994], ["O", 0.4501, 0.2502, 0.1079], ["O", 0.831, 0.5169, 0.6468], ["O", 0.4304, 0.4056, 0.3881], ["O", 0.196, 0.4718, 0.3355], ["Si", 0.7488, 0.2486, 0.019], ["O", 0.1161, 0.0115, 0.3543], ["Er", 0.3116, 0.3285, 0.2376], ["Si", 0.0959, 0.0235, 0.9545], ["O", 0.1598, 0.7322, 0.0641], ["Si", 0.9532, 0.8901, 0.7908], ["O", 0.5028, 0.9597, 0.3409], ["O", 0.5964, 0.0029, 0.6276], ["O", 0.3635, 0.2594, 0.5602], ["O", 0.9849, 0.191, 0.4334], ["Er", 0.8035, 0.493, 0.1624], ["O", 0.7159, 0.6795, 0.8415], ["O", 0.8401, 0.2904, 0.1182], ["Er", 0.9869, 0.6171, 0.641], ["O", 0.807, 0.1893, 0.9059], ["Er", 0.2061, 0.3857, 0.5308], ["O", 0.1013, 0.0062, 0.6329], ["O", 0.1181, 0.4826, 0.9606], ["O", 0.607, 0.516, 0.1765], ["O", 0.1363, 0.6887, 0.2972], ["O", 0.3137, 0.0099, 0.5708], ["Er", 0.6497, 0.6443, 0.6678], ["Er", 0.6984, 0.1029, 0.7473], ["Er", 0.3155, 0.6738, 0.6212], ["Er", 0.3159, 0.0419, 0.3914], ["O", 0.9958, 0.4577, 0.1556], ["Er", 0.3219, 0.1624, 0.9748], ["O", 0.1321, 0.1423, 0.8893], ["O", 0.9469, 0.6167, 0.8485], ["O", 0.9654, 0.8079, 0.68], ["O", 0.9823, 0.0302, 0.0337], ["O", 0.8057, 0.2562, 0.6486], ["Si", 0.2109, 0.9192, 0.6124], ["Er", 0.7326, 0.4059, 0.5208], ["O", 0.2779, 0.8566, 0.7174], ["Er", 0.4741, 0.5781, 0.2919], ["O", 0.7972, 0.3985, 0.3451], ["O", 0.4884, 0.9593, 0.1183]]}, "structure_after_r2scan": {"lattice_angstrom": [[11.397, 0.174, 0.069], [0.174, 11.452, 0.129], [0.069, 0.129, 11.358]], "sites_fractional": [["O", 0.8882, 0.8243, 0.897], ["O", 0.881, 0.7115, 0.4917], ["O", 0.7517, 0.8711, 0.1289], ["O", 0.0879, 0.9221, 0.8569], ["O", 0.4524, 0.468, 0.8776], ["O", 0.6045, 0.2439, 0.7963], ["Si", 0.7706, 0.6893, 0.4099], ["Si", 0.8354, 0.6904, 0.9058], ["Er", 0.1534, 0.5609, 0.139], ["O", 0.69, 0.1264, 0.3417], ["Er", 0.4695, 0.9155, 0.7487], ["O", 0.3597, 0.054, 0.8256], ["O", 0.0169, 0.1785, 0.2048], ["Si", 0.0158, 0.4865, 0.8551], ["Si", 0.4551, 0.2853, 0.4585], ["O", 0.6169, 0.4626, 0.6825], ["Er", 0.2543, 0.8034, 0.9072], ["Si", 0.4496, 0.8809, 0.2284], ["O", 0.2378, 0.6587, 0.7995], ["O", 0.3328, 0.6403, 0.4205], ["Er", 0.8115, 0.9983, 0.9895], ["Er", 0.5872, 0.819, 0.0117], ["Er", 0.992, 0.8787, 0.4728], ["O", 0.7281, 0.8265, 0.3654], ["O", 0.0833, 0.4771, 0.7288], ["O", 0.3534, 0.5038, 0.1579], ["Er", 0.6746, 0.9886, 0.4633], ["O", 0.4428, 0.8058, 0.9079], ["O", 0.6712, 0.6089, 0.4645], ["O", 0.942, 0.857, 0.2749], ["Er", 0.9581, 0.1456, 0.6104], ["O", 0.2172, 0.298, 0.0882], ["O", 0.9258, 0.3874, 0.8903], ["O", 0.5733, 0.2871, 0.5325], ["Si", 0.0775, 0.1435, 0.3282], ["O", 0.4347, 0.1836, 0.3605], ["Er", 0.5068, 0.4211, 0.0461], ["O", 0.1881, 0.8338, 0.5124], ["O", 0.4899, 0.7425, 0.6482], ["Er", 0.5539, 0.1151, 0.2119], ["O", 0.1046, 0.2573, 0.6274], ["O", 0.8132, 0.6667, 0.271], ["O", 0.3096, 0.2864, 0.8198], ["Si", 0.8153, 0.8134, 0.2405], ["Er", 0.0343, 0.3084, 0.0529], ["Er", 0.7571, 0.3679, 0.7916], ["Er", 0.2493, 0.1568, 0.701], ["O", 0.8894, 0.0149, 0.7756], ["O", 0.808, 0.6446, 0.035], ["O", 0.5021, 0.7523, 0.2011], ["Si", 0.1988, 0.6055, 0.3927], ["O", 0.1302, 0.5971, 0.5219], ["Er", 0.4737, 0.3493, 0.7155], ["Er", 0.2724, 0.4819, 0.8379], ["O", 0.7061, 0.1385, 0.0997], ["O", 0.6522, 0.9573, 0.892], ["O", 0.8564, 0.999, 0.518], ["O", 0.6801, 0.3648, 0.9802], ["O", 0.309, 0.8945, 0.2516], ["O", 0.2179, 0.978, 0.0341], ["O", 0.3269, 0.4879, 0.652], ["O", 0.2058, 0.1977, 0.3452], ["Er", 0.1275, 0.8638, 0.1866], ["Er", 0.8386, 0.2232, 0.2907], ["O", 0.4483, 0.2462, 0.1118], ["O", 0.8294, 0.5089, 0.6434], ["O", 0.441, 0.4032, 0.3773], ["O", 0.1966, 0.467, 0.3524], ["Si", 0.7533, 0.2499, 0.0231], ["O", 0.1091, 0.003, 0.3491], ["Er", 0.3098, 0.3284, 0.2447], ["Si", 0.0985, 0.0194, 0.9656], ["O", 0.1612, 0.7321, 0.0592], ["Si", 0.9637, 0.8927, 0.7891], ["O", 0.4999, 0.956, 0.3398], ["O", 0.5994, 0.0008, 0.633], ["O", 0.3501, 0.2719, 0.5611], ["O", 0.9782, 0.1884, 0.4225], ["Er", 0.8051, 0.4976, 0.1676], ["O", 0.7175, 0.694, 0.8285], ["O", 0.8426, 0.3062, 0.115], ["Er", 0.9753, 0.6206, 0.6388], ["O", 0.8109, 0.1839, 0.9109], ["Er", 0.1913, 0.404, 0.5569], ["O", 0.1047, 0.0123, 0.634], ["O", 0.1157, 0.4823, 0.9555], ["O", 0.6079, 0.5097, 0.1742], ["O", 0.1372, 0.6868, 0.2919], ["O", 0.3197, 0.0187, 0.5694], ["Er", 0.6443, 0.6386, 0.6671], ["Er", 0.7006, 0.096, 0.7506], ["Er", 0.3151, 0.6805, 0.6212], ["Er", 0.3113, 0.0335, 0.385], ["O", 0.9976, 0.4657, 0.1563], ["Er", 0.3158, 0.167, 0.975], ["O", 0.1173, 0.151, 0.9172], ["O", 0.9435, 0.614, 0.8409], ["O", 0.9808, 0.8102, 0.6776], ["O", 0.9911, 0.9896, 0.0534], ["O", 0.8011, 0.2514, 0.6452], ["Si", 0.2173, 0.9264, 0.6104], ["Er", 0.7279, 0.3998, 0.5215], ["O", 0.2829, 0.8579, 0.716], ["Er", 0.4719, 0.576, 0.2872], ["O", 0.7934, 0.3932, 0.3444], ["O", 0.4946, 0.9617, 0.1154]]}, "run_times": ["r²SCAN and HSE06 on the channel in our DFT code, 2 runs (3 to 12 atoms): 22 to 28 s each on 16 vCPUs (AMD EPYC, Intel Xeon).", "melt, quench and vibrations of the glass with PET-MAD, 6 runs (106 atoms): 1,964 to 2,140 s each on 4 vCPUs (AMD EPYC).", "r²SCAN relaxation of the glass in our DFT code, 6 runs (106 atoms): 131 to 493 s each on 16 vCPUs (AMD EPYC, Intel Xeon).", "levels of the glass in our DFT code, once with HSE06 and twice with dielectric-dependent PBE0, 6 runs (106 atoms): 230 to 406 s each on 16 vCPUs (AMD EPYC, Intel Xeon).", "melt and quench of the film with PET-MAD, 16 runs (126 atoms): 1,386 to 2,159 s each on 4 vCPUs (AMD EPYC).", "relaxation of the sheet on the film with PET-MAD and D3, 16 runs (162 atoms): 389 to 537 s each on 4 vCPUs (AMD EPYC).", "r²SCAN+rVV10 relaxation of the stack in our DFT code, 16 runs (162 atoms): 60 to 355 s each on 16 vCPUs (AMD EPYC, Intel Xeon)."]}